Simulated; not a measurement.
{"formula": "C14H12Ag2N8S2", "space_group": "Aea2", "property": "point defect", "of": {"defect": "S vacancy"}, "method": {"name": "DD-RSH-CAM supercell at one k-point, with the atoms held where r²SCAN+rVV10 left them after a search in PBEsol, and corrected for its size", "program": "VASP 6.6.1, with our DFT code for the band gap and the permittivities, and pydefect 0.10.1 for the correction", "known_error": "Seven anion vacancies' levels were 0.2 eV from measured ones on average."}, "notes": ["The remaining notes are on the crystal's structure and ground state.", "r²SCAN+rVV10 puts Cu's and Ag's filled d levels too high, so such a compound's gap is typically 0.6 to 1.1 eV too narrow, and can close."], "caution": "Some of these results are doubtful; see the notes after them.", "values": {"host_band_gap_eV": 4.18, "stable_charges": [0], "transition_levels": []}, "structure": {"cell": {"a": 12.312, "b": 21.128, "c": 6.595}, "sites": [["Ag", "8b", 0.2194, 0.2375, -0.0183], ["C", "8b", 0.0303, 0.2167, 0.3424], ["C", "8b", 0.0992, 0.4238, 0.6109], ["C", "8b", 0.1241, 0.3623, 0.553], ["C", "8b", 0.1347, 0.496, 0.1491], ["C", "8b", 0.1598, 0.059, 0.7381], ["C", "8b", 0.1953, 0.3853, 0.078], ["C", "8b", 0.2208, 0.4485, 0.1238], ["N", "8b", 0.0396, 0.4782, 0.0889], ["N", "8b", 0.0504, 0.2548, 0.8632], ["N", "8b", 0.1759, 0.4669, 0.6461], ["N", "8b", 0.2277, 0.3428, 0.5415], ["H", "8b", 0.0153, 0.4383, 0.631], ["H", "8b", 0.0614, 0.3282, 0.5173], ["H", "8b", 0.1096, 0.0952, 0.6666], ["H", "8b", 0.1115, 0.3696, 0.0712], ["H", "8b", 0.1421, 0.059, 0.9008], ["H", "8b", 0.2457, 0.0695, 0.7204], ["S", "8b", 0.1403, 0.1741, 0.3028]], "relaxed_in": "r²SCAN+rVV10", "starting_structure": "a measured one from the Crystallography Open Database"}, "ground_state": {"method": "r²SCAN+rVV10", "program": "our DFT code", "energy_above_hull_meV_per_atom": 279, "magnetic_order": "none"}, "notes_on_the_results": {"notes": ["Charges from +2 to −2 were calculated, in a supercell of 152 atoms whose images lie 11.1 Å apart. There, at one mean-value k-point, away from Γ, VASP relaxed seven defect structures with PBEsol, and then, with r²SCAN+rVV10, the best at each charge that the defect held. A relaxation stops, often at its first step in the second functional, once it is predicted to gain under 4 meV more in the first or 8 meV in the second, and that gain is counted. One that runs out of steps may have up to 50 meV left. The size correction (after Kumagai and Oba) uses a static permittivity taken as 4.1 to 5.2 by axis. In our DFT code's perturbation theory with r²SCAN a polar vibration is too near zero in frequency to fix the permittivity, and that vibration is taken as real and very soft.", "VASP then ran DD-RSH-CAM on one of the defect's structures and on the perfect cell, with the atoms held. Those are the states that were stable in r²SCAN or might become so, and the hybrid hasn't tested any other charge. The valence-band top is the perfect cell's highest level, moved by r²SCAN's step from its k-point to the true top, and the gap of 4.2 eV is DD-RSH-CAM's by our DFT code. DD-RSH-CAM's share of exact exchange falls from 100% at short range to 29% at long range, which is the inverse of the crystal's electronic permittivity, and is half way between at 0.4 Å.", "The defect is neutral at every Fermi level, with no level found in the gap. No positive state was found to be stable in the gap. No negative state was found to be stable in the gap.", "Counting from the valence-band top, the study from r²SCAN+rVV10's energies, in HSE06's gap of 2.6 eV, has no level in the gap.", "At a charge of 0, its nearest C (at first 1.65 Å away) moves about 0.35 Å inwards.", "At a charge of 0, DD-RSH-CAM leaves a force of 0.9 eV/Å, net of any in the perfect cell, on an atom, so that state might gain up to some tenths of an eV by relaxing.", "The remaining notes are on the crystal's structure and ground state.", "Its volume ends 8% smaller and its cell's c ends 6% shorter than in the measured structure from which it began."]}, "run_times": {"this_property": ["Our DFT code, r²SCAN DFPT permittivity and Born charges with their ground state (76 atoms, 24 k-points, further k-points of its own for the field's response): 2.1 min on 16 vCPUs (Intel Xeon).", "Our DFT code, RPA@r²SCAN dielectric matrix at one q-point with its ground state (76 atoms, 3 k-points, 3,578 empty bands, 100 eV screening cutoff): 14 min on 16 vCPUs (Intel Xeon).", "Our DFT code, DD-RSH-CAM single point (76 atoms, 12 k-points): 4.2 min on 32 vCPUs (Intel Xeon).", "Our DFT code, r²SCAN single point, 2 runs (76 atoms): 12 s (12 k-points) and 24 s (48 k-points) on 16 vCPUs (AMD EPYC).", "Our DFT code, r²SCAN single point with band energies, 3 runs (76 atoms): from 19 s (12 k-points, bands at 9 k-points) to 30 s (12 k-points, bands at 35 k-points) on 16 vCPUs, summing to 78 s.", "Our DFT code, HSE06 single point (76 atoms, 12 k-points): 3.8 min on 32 vCPUs (Intel Xeon).", "Our DFT code, r²SCAN DFPT Γ-point phonons, permittivity and Born charges with their ground state (76 atoms, 24 k-points, further k-points of its own for the field's response): 14 min on 16 vCPUs (Intel Xeon).", "pydefect, finite-size charge corrections, 6 runs: 2 to 4 s each on 4 vCPUs (Intel Xeon), summing to 15 s.", "Its runs, timed or not, include those on the perfect crystal, and the semilocal search for the defect's structures."]}}